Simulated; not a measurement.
{"material": "amorphous SiO₂/largely crystalline HfO₂ with an oxide layer of 50% Ca and 50% Po", "family": "dipole layers between amorphous silica and largely crystalline hafnia", "design": {"dopant": "Ca", "codopant": "Po", "share": 50}, "added_cations_1e14_per_cm2": {"Ca": 3.63, "Po": 3.63}, "method": "Learned potentials made this structure. NEP89 quenched the two films, and PET-MAD relaxed them, and then, with every mass set to 25 u, melted the middle of the stack at 5000 K, held it at 3200 K for 4.5 ps, cooled it to 1400 K in 9 ps and then to 100 K, and relaxed it. r²SCAN at 500 eV (PAW, Γ point, dipole correction) then relaxed it for up to 12 steps, towards 0.12 eV/Å. Atoms tagged 0 stayed where the potentials put them, and those tagged 2 moved as one body. The undoped stacks' and crystalline oxides' values were calculated beforehand in the DFT code, with the same PAW files. A threshold shift is the vacuum step of a blank, which is the same stack with a layer of HfO₂, less this stack's.", "check_against_measurements": "This method missed its check: for six elements, differences between mean shifts were 0.32 V off, where 0.25 was allowed and predicting no change gives 0.44. That supports a large change's direction, and not its size. The other quantities are unchecked. No measured shift was compared for Ca. No measured shift was compared for Po.", "limits": "There is no silicon channel, gate metal or fixed charge, and the layer was put at the interface by hand. The potentials have no explicit long-range electrostatics. PET-MAD's energies favour large dipoles more than r²SCAN's do, so it probably exaggerates differences between layers. The slab's free faces can set its gap. The melt's height is fixed by an assumed volume for each oxide, which the added thickness mostly repeats.", "note": "This is one small glass. Its step scatters from glass to glass by 0.6 to 1.2 V, depending on the layer, so only the mean of many is a prediction. A state's shares are as the DFT code divides it among the atoms, and another division would give other shares.", "zero_of_the_shifts": "The blank only adds HfO₂ to HfO₂, which should shift nothing, yet its vacuum step lies 0.26 ± 0.05 V from that of the stack with no layer, for an unknown cause. So the zero of these shifts is unsure by about that much, and those from the blank were mostly more negative than the measured ones.", "threshold_shift_of_all_cells_V": {"mean": -0.968, "standard_error": 0.074, "cells": 127, "mean_from_the_stack_with_no_layer": -0.707}, "r2SCAN": {"vacuum_step_hafnia_less_silica_eV": -0.295, "slab_gap_eV": 2.405, "highest_filled_state_shares": {"O": 0.93, "Si": 0.0, "Hf": 0.06, "Po": 0.0, "Ca": 0.01}, "lowest_empty_state_shares": {"O": 0.47, "Si": 0.01, "Hf": 0.03, "Po": 0.48, "Ca": 0.02}, "threshold_shift_V": -1.225, "largest_force_left_eV_per_angstrom": 0.082, "dopants": {"Ca": {"effective_coordination_number": 5.33, "oxygen_bond_angstrom": 2.371, "share_of_its_oxygens_on_Si": 0.2, "share_of_its_oxygens_on_Hf": 0.7}, "Po": {"effective_coordination_number": 3.63, "oxygen_bond_angstrom": 2.086, "share_of_its_oxygens_on_Si": 0.17, "share_of_its_oxygens_on_Hf": 0.5}}, "Si_O_Si_bridges": 43, "oxygens_on_one_Si": 10, "O_O_bonds": 0}, "structure_from_the_learned_potentials": {"cell_angstrom": [10.5, 10.5, 29.0], "elements": "O Si O Si O O O Si O O Si Si O O Si Si O Si O Si O O O O O O Si O O Si Si O Si O O O O O O O O O Si O Si Si Si Si O O O O O O O O Si Si O O O O Si Si O O Si O O O O Si O O Hf O Hf O O O O O O O Hf Hf O Hf O O O O O O O O O O O Hf O Hf O O O Hf Hf O Hf O Hf O O O O Hf O O O O O Hf Hf Hf O Hf O Hf O O O O O Hf Hf O Hf Hf Hf O Hf O Hf O Po Po O Ca O O O Ca O O O Po O Ca O O Po O Ca O", "tags": "10011010111001110001011000111001110010000001100101111000100010110011111012112111111111122212211122222221211122212221212122211111222121122221112211111111111111111111", "positions_angstrom": [[5.951, 1.397, 12.633], [8.084, 5.656, 6.578], [2.458, 1.23, 7.774], [0.649, 1.434, 11.916], [4.256, 6.082, 9.887], [4.621, 7.228, 5.483], [2.466, 3.194, 9.822], [8.967, 0.831, 7.162], [1.385, 7.403, 13.16], [5.426, 8.23, 10.349], [2.824, 3.474, 11.384], [7.81, 8.662, 6.779], [7.625, 8.585, 8.412], [8.47, 7.12, 10.508], [2.212, 6.578, 12.06], [6.487, 9.109, 9.512], [8.011, 5.58, 8.206], [2.859, 3.557, 5.745], [8.404, 7.239, 6.251], [9.495, 4.193, 14.626], [5.014, 1.647, 7.22], [9.097, 4.508, 13.056], [9.782, 2.347, 11.748], [6.356, 9.006, 6.147], [0.539, 3.223, 7.942], [4.599, 8.04, 7.946], [5.896, 2.427, 11.4], [9.221, 4.617, 10.398], [6.174, 6.244, 11.921], [5.016, 5.669, 5.897], [3.93, 6.607, 8.372], [8.722, 8.498, 12.838], [1.22, 7.393, 9.166], [2.373, 4.947, 11.967], [9.648, 1.973, 6.213], [4.716, 5.544, 7.475], [1.002, 0.832, 10.425], [10.43, 6.488, 8.93], [6.643, 5.344, 5.813], [5.637, 10.237, 8.736], [2.336, 6.854, 8.13], [2.965, 3.714, 7.356], [6.07, 1.26, 8.368], [7.24, 3.364, 11.552], [4.958, 6.9, 11.101], [10.417, 3.417, 6.424], [4.815, 8.59, 6.417], [8.611, 8.572, 11.226], [9.85, 0.458, 8.456], [7.401, 9.58, 10.784], [8.16, 7.544, 16.852], [1.946, 2.39, 12.251], [1.7, 7.115, 10.652], [3.967, 4.629, 5.15], [7.546, 1.38, 7.72], [0.984, 8.976, 9.022], [9.358, 6.556, 16.423], [3.644, 0.997, 6.632], [3.87, 9.921, 6.202], [9.304, 4.615, 6.193], [4.441, 3.268, 11.659], [1.226, 3.705, 5.441], [9.0, 5.944, 9.489], [8.828, 3.678, 11.672], [8.76, 9.914, 6.374], [3.258, 1.998, 5.385], [0.171, 10.212, 9.616], [3.769, 7.176, 12.205], [5.906, 2.036, 9.796], [10.052, 5.942, 17.78], [9.882, 9.417, 10.772], [2.073, 2.758, 8.308], [2.739, 2.885, 15.582], [3.217, 9.229, 22.028], [0.048, 8.924, 13.909], [5.763, 8.501, 14.12], [1.464, 8.115, 22.314], [1.183, 2.763, 20.195], [1.536, 8.194, 20.264], [1.73, 0.386, 19.642], [5.406, 5.35, 19.275], [3.9, 0.314, 15.259], [2.706, 6.922, 18.166], [0.474, 3.243, 17.607], [10.245, 1.084, 19.732], [3.152, 2.144, 19.641], [4.567, 7.904, 20.096], [10.215, 0.202, 23.417], [8.464, 4.299, 23.843], [4.963, 4.299, 23.85], [0.92, 5.508, 19.846], [8.466, 1.493, 23.792], [1.467, 9.553, 23.84], [4.966, 2.892, 20.273], [8.68, 0.039, 20.272], [3.451, 1.616, 17.741], [10.214, 9.229, 22.027], [8.463, 9.551, 23.842], [4.964, 6.742, 23.793], [3.216, 5.449, 23.419], [10.212, 1.452, 21.832], [3.217, 0.198, 23.419], [1.462, 6.743, 23.786], [8.66, 7.944, 20.209], [1.461, 1.495, 23.789], [10.376, 7.271, 19.569], [9.966, 4.26, 19.251], [7.346, 0.232, 16.146], [6.715, 0.2, 23.419], [3.217, 3.979, 22.028], [8.463, 2.864, 22.317], [6.755, 1.789, 18.666], [6.711, 3.98, 22.029], [3.216, 1.452, 21.837], [4.965, 9.55, 23.846], [1.722, 7.98, 16.762], [6.709, 6.703, 21.837], [9.44, 0.892, 17.815], [6.712, 9.231, 22.027], [0.079, 8.614, 17.94], [10.214, 6.701, 21.832], [8.463, 8.114, 22.316], [6.713, 5.448, 23.421], [3.441, 5.856, 19.655], [9.347, 9.619, 15.238], [8.636, 9.571, 17.185], [8.827, 2.744, 20.159], [3.13, 9.32, 19.543], [1.467, 4.301, 23.842], [3.216, 6.702, 21.835], [4.968, 1.493, 23.795], [8.08, 3.869, 17.856], [8.466, 6.74, 23.786], [7.883, 2.229, 16.724], [6.83, 3.871, 19.458], [10.216, 3.977, 22.027], [4.965, 8.112, 22.318], [1.466, 2.863, 22.315], [10.216, 5.449, 23.416], [3.029, 4.098, 18.724], [6.763, 0.294, 19.942], [5.373, 5.202, 14.502], [4.964, 2.862, 22.319], [6.713, 1.454, 21.835], [6.666, 6.527, 13.94], [1.818, 4.38, 16.664], [3.409, 7.552, 15.527], [6.766, 7.195, 19.342], [8.706, 5.428, 15.414], [0.562, 4.37, 14.93], [8.295, 5.246, 19.91], [5.364, 0.469, 17.182], [8.909, 2.764, 15.064], [4.58, 0.202, 19.74], [0.455, 0.228, 12.981], [2.182, 0.899, 16.345], [2.84, 9.551, 17.517], [7.36, 10.397, 13.894], [1.644, 9.409, 15.144], [6.89, 9.47, 18.433], [3.643, 8.919, 14.132], [6.084, 2.473, 16.07], [4.852, 2.947, 14.402], [0.106, 7.258, 15.588]]}, "structure_after_r2SCAN": {"cell_angstrom": [10.5, 10.5, 29.0], "elements": "O Si O Si O O O Si O O Si Si O O Si Si O Si O Si O O O O O O Si O O Si Si O Si O O O O O O O O O Si O Si Si Si Si O O O O O O O O Si Si O O O O Si Si O O Si O O O O Si O O Hf O Hf O O O O O O O Hf Hf O Hf O O O O O O O O O O O Hf O Hf O O O Hf Hf O Hf O Hf O O O O Hf O O O O O Hf Hf Hf O Hf O Hf O O O O O Hf Hf O Hf Hf Hf O Hf O Hf O Po Po O Ca O O O Ca O O O Po O Ca O O Po O Ca O", "tags": "10011010111001110001011000111001110010000001100101111000100010110011111012112111111111122212211122222221211122212221212122211111222121122221112211111111111111111111", "positions_angstrom": [[5.905, 1.362, 12.547], [8.084, 5.656, 6.578], [2.458, 1.23, 7.774], [0.619, 1.464, 11.89], [4.269, 6.067, 9.874], [4.621, 7.228, 5.483], [2.456, 3.199, 9.814], [8.967, 0.831, 7.162], [1.421, 7.457, 13.121], [5.432, 8.22, 10.34], [2.807, 3.483, 11.374], [7.81, 8.662, 6.779], [7.625, 8.585, 8.412], [8.45, 7.102, 10.485], [2.225, 6.585, 12.048], [6.484, 9.106, 9.505], [8.011, 5.58, 8.206], [2.859, 3.557, 5.745], [8.404, 7.239, 6.251], [9.505, 4.325, 14.499], [5.014, 1.647, 7.22], [9.088, 4.613, 12.933], [9.758, 2.372, 11.703], [6.356, 9.006, 6.147], [0.539, 3.223, 7.942], [4.599, 8.04, 7.946], [5.88, 2.433, 11.362], [9.202, 4.58, 10.318], [6.188, 6.24, 11.917], [5.016, 5.669, 5.897], [3.93, 6.607, 8.372], [8.668, 8.454, 12.81], [1.219, 7.392, 9.162], [2.366, 4.954, 11.951], [9.648, 1.973, 6.213], [4.716, 5.544, 7.475], [0.986, 0.836, 10.411], [10.43, 6.488, 8.93], [6.643, 5.344, 5.813], [5.637, 10.237, 8.736], [2.336, 6.854, 8.13], [2.965, 3.714, 7.356], [6.07, 1.26, 8.368], [7.219, 3.367, 11.547], [4.974, 6.882, 11.087], [10.417, 3.417, 6.424], [4.815, 8.59, 6.417], [8.59, 8.549, 11.207], [9.85, 0.458, 8.456], [7.398, 9.582, 10.769], [8.126, 7.637, 16.748], [1.931, 2.399, 12.229], [1.713, 7.109, 10.635], [3.967, 4.629, 5.15], [7.546, 1.38, 7.72], [0.984, 8.976, 9.022], [9.333, 6.667, 16.291], [3.644, 0.997, 6.632], [3.87, 9.921, 6.202], [9.304, 4.615, 6.193], [4.426, 3.28, 11.635], [1.226, 3.705, 5.441], [9.0, 5.939, 9.475], [8.806, 3.699, 11.624], [8.76, 9.914, 6.374], [3.258, 1.998, 5.385], [0.161, 10.204, 9.618], [3.782, 7.166, 12.178], [5.894, 2.068, 9.761], [10.123, 6.073, 17.598], [9.871, 9.392, 10.765], [2.073, 2.758, 8.308], [2.66, 2.929, 15.339], [3.195, 9.439, 21.783], [-0.021, 8.948, 13.849], [5.679, 8.544, 14.005], [1.443, 8.325, 22.069], [1.149, 2.956, 19.95], [1.513, 8.354, 20.014], [1.708, 0.576, 19.413], [5.391, 5.522, 19.095], [3.83, 0.407, 15.071], [2.67, 6.962, 17.91], [0.482, 3.409, 17.394], [10.22, 1.237, 19.524], [3.152, 2.333, 19.41], [4.53, 8.085, 19.848], [10.194, 0.412, 23.172], [8.442, 4.509, 23.598], [4.941, 4.509, 23.605], [0.985, 5.663, 19.69], [8.445, 1.703, 23.547], [1.445, 9.763, 23.595], [4.957, 3.073, 20.03], [8.641, 0.212, 20.017], [3.409, 1.77, 17.514], [10.192, 9.439, 21.782], [8.442, 9.761, 23.598], [4.942, 6.952, 23.548], [3.194, 5.659, 23.174], [10.19, 1.662, 21.587], [3.195, 0.408, 23.174], [1.44, 6.953, 23.54], [8.629, 8.149, 19.961], [1.439, 1.705, 23.544], [10.327, 7.39, 19.402], [10.062, 4.394, 19.083], [7.315, 0.324, 16.011], [6.693, 0.41, 23.174], [3.196, 4.189, 21.783], [8.441, 3.074, 22.072], [6.749, 1.947, 18.454], [6.689, 4.19, 21.784], [3.195, 1.662, 21.592], [4.944, 9.76, 23.601], [1.678, 8.099, 16.637], [6.688, 6.913, 21.592], [9.445, 1.042, 17.59], [6.69, 9.441, 21.782], [0.036, 8.763, 17.765], [10.193, 6.911, 21.587], [8.442, 8.325, 22.071], [6.692, 5.658, 23.176], [3.404, 6.012, 19.461], [9.292, 9.689, 15.14], [8.591, 9.696, 17.102], [8.817, 2.924, 19.914], [3.111, 9.522, 19.384], [1.446, 4.511, 23.597], [3.194, 6.912, 21.59], [4.946, 1.703, 23.55], [7.982, 4.055, 17.582], [8.444, 6.95, 23.542], [7.847, 2.346, 16.553], [6.85, 4.066, 19.223], [10.194, 4.187, 21.782], [4.943, 8.322, 22.073], [1.445, 3.073, 22.07], [10.194, 5.659, 23.171], [3.032, 4.247, 18.484], [6.712, 0.479, 19.752], [5.163, 5.277, 14.419], [4.942, 3.072, 22.074], [6.692, 1.664, 21.59], [6.503, 6.563, 13.953], [1.867, 4.463, 16.446], [3.378, 7.65, 15.386], [6.736, 7.365, 19.117], [8.69, 5.55, 15.274], [0.568, 4.556, 14.769], [8.37, 5.434, 19.654], [5.314, 0.589, 16.993], [8.928, 2.894, 14.927], [4.55, 0.41, 19.518], [0.409, 0.272, 12.941], [2.144, 0.984, 16.182], [2.82, 9.665, 17.353], [7.298, 10.403, 13.811], [1.606, 9.498, 15.01], [6.817, 9.615, 18.27], [3.554, 9.0, 13.992], [6.056, 2.535, 15.84], [4.754, 2.967, 14.248], [0.056, 7.379, 15.432]]}, "run_times": ["melt and quench of 2 cells with the learned potential PET-MAD, 64 runs (164 atoms): 1,978 to 8,835 s each on 4 vCPUs (AMD EPYC, Intel Xeon).", "r²SCAN relaxation, 127 runs (164 atoms): 495 to 2,556 s each on 16 vCPUs (AMD EPYC, Intel Xeon).", "HSE06 single point, 4 runs (164 atoms): 1,406 to 2,789 s each on 16 vCPUs (Intel Xeon)."]}